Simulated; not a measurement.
{"formula": "Fe2MnAl", "space_group": "P4/mmm", "property": "magnetocrystalline anisotropy and orbital moments", "method": {"name": "r²SCAN with spin–orbit coupling, in the projected form, by second variation, summed by tetrahedra", "program": "dft", "known_error": "On 20 ferromagnetic metals in our tests, given their measured structures and orders, it had the measured easy direction for 16 and the anisotropy constant within a factor of two for 10, but another order can reverse its sign. r²SCAN has no unique form for spins that can tilt. On 60 random magnets with small cells, in the DFT code but with smearing, older PAW data and coarser k-meshes, the spin–orbit part in its multicollinear form, which we trust less, differed from the projected form's by a median of 21%, and had the other sign for 6. In the projected form, second variation came within 10% of self-consistent runs for 56 of the 58 of those that had both."}, "notes": ["These values belong to the calculated collinear order, which may well not be the real one, and another order would have others.", "The anisotropy is for 0 K, and includes the dipolar energy. We haven't tested the orbital moments against measurements.", "The remaining notes are on the crystal's structure and ground state.", "r²SCAN puts the magnetic metals Cr, Fe and Co too low in energy beside many of their compounds, so one that has been made can seem unstable, most of all where that element is among its competing phases.", "A non-collinear magnetic order, of which none was calculated, may be lower.", "r²SCAN can give a metal moments that are too large, or that the real one lacks, and can choose the wrong order."], "caution": "The crystal's structure or ground state is in some doubt; see the notes after the results.", "values": {"anisotropy_constant_MJ_per_m3": -1.17, "anisotropy_energy_meV_per_magnetic_atom": -0.13, "easy_plane_at_right_angles_to": "c", "direction_is_clear_of_the_k_point_error": true, "field_that_turns_it_out_of_the_plane_T": 3.4, "spin_magnetisation_T": 0.87, "orbital_moments_μB": {"spins along c": {"Fe": 0.048, "Mn": 0.004}, "spins along a": {"Fe": 0.055, "Mn": 0.01}}}, "measured": ["Measured on Fe2MnAl (L21): saturation moment per atom 0.395 μB (spontaneous magnetisation at 4.2 or 5 K).", "Measured on AlFe2Mn (Fm-3m): saturation moment per atom 0.33 μB (spontaneous magnetisation)."], "structure": {"cell": {"a": 2.645, "c": 7.348}, "sites": [["Fe", "2g", 0, 0, 0.2552], ["Mn", "1c", 0.5, 0.5, 0], ["Al", "1d", 0.5, 0.5, 0.5]], "relaxed_in": "r²SCAN", "starting_structure": "a calculated one from the Open Quantum Materials Database"}, "ground_state": {"method": "r²SCAN", "program": "dft", "energy_above_hull_meV_per_atom": 141, "magnetic_order": "ferrimagnetic", "kind_of_order_is_decided_in_this_method": false}, "notes_on_the_results": {"notes": ["In the calculated order, spins are opposed in half of the Fe–Mn pairs at 2.65 Å and in all of the Fe–Fe pairs at 3.60 Å. The real crystal's pattern can be another.", "Spin–orbit coupling is added to the collinear state by second variation. In r²SCAN the spin moments within atomic spheres are Fe 2.72 and −2.46; Mn 3.59 μB. The magnetic atoms are taken to be those of Fe and Mn.", "The spins lie in the plane at right angles to c. Along c they cost 0.125 meV per magnetic atom more, so K = −1.17 MJ/m³, to within about 0.05 from the k-points and how they are summed.", "In meV per magnetic atom, the energy along a less that along c is made of +0.006 from spin–orbit coupling in second variation with smearing, +0.002 from removing the smearing and −0.133 from the dipolar fields between the atoms (without a sample's shape). Half the change in each element's spin–orbit energy is Fe +0.023, Mn −0.016, Al −0.001. That splits what two elements cause together equally between them, and would add up to the first part if second order were exact.", "Orbital moments are means over a site's atoms, projected on orthogonalised (Löwdin) atomic orbitals, in second variation, and positive where parallel to the atom's spin.", "As a magnet it has no easy axis, and so no magnetic hardness.", "The dipolar part is summed over the spin density of the run without spin–orbit coupling. It leaves out each atom's field on itself, taking an atom to be all the points that lie nearest to it.", "In its projected form, r²SCAN sees the spin density only along the direction that is being tested, so a tilt of the spins away from that direction has no exchange field.", "The finest k-mesh has 7,840 points. The directions' energies are summed on it by tetrahedra, which have no smearing but converge more slowly with the k-mesh. The density, the spin and orbital moments and the elements' shares have a Gaussian smearing of 0.1 eV. The PAW data and the cutoff, of 561 eV, are the defaults of the DFT code.", "The remaining notes are on the crystal's structure and ground state.", "Another structure of this formula, one from the Materials Project in space group F-43m, lies 127 meV per atom below the crystal.", "Another structure of this formula, one from the Materials Project in space group I4/mmm, lies 56 meV per atom below the crystal.", "The magnetic order is undecided, since most of the net moment is that of Mn spins, alone or in chains or layers, on which the other spins' couplings largely cancel, and no order was obtained that differs only in that these alternate.", "In its magnetic order, a distortion shifts atoms by up to 0.01 Å, which is averaged out in the structure that is given."]}, "run_times": {"this_property": ["r²SCAN single point (4 atoms, 980 k-points, spin-polarised): 11 s on 4 vCPUs (Intel Xeon).", "NumPy and SciPy, dipolar sum over the spin density: 2 s on 4 vCPUs (Intel Xeon).", "r²SCAN single point with force-theorem magnetic anisotropy, continued from the converged state (4 atoms, 980 k-points, 7,840-point k-mesh for the non-self-consistent bands, spin-polarised): 91 s on 4 vCPUs (Intel Xeon).", "Together these used 6.9 vCPU-minutes."]}}